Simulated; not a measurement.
{"material": "amorphous Al₁O₁.₂₉N₀.₁₄ on monolayer MoS₂", "family": "amorphous insulators on monolayer channels", "design": {"channel": "MoS2", "host": "Al", "guest": null, "share": 0.1, "nitrogen": 0.1}, "what": "one periodic stack of amorphous Al₁O₁.₂₉N₀.₁₄ and monolayer MoS₂, with two interfaces", "formula": "Al57Mo12H8N9O76S24", "method": "A stack is periodic, with one perfect trigonal prismatic sheet of 12 formula units between the two faces of a film of the insulator. The film was melted and quenched alone by the learned potential PET-MAD, with every mass set to 25 u, and four hydrogens on each face, which extra anions balance (two H₂O in an oxide). Restraints kept it within 21 Å, the anions apart, and each hydrogen on an anion near its face. That potential, with D3's dispersion, laid the sheet on the film and set the stack's height. Then r²SCAN+rVV10 relaxed its atoms for up to about eight steps at Γ, and r²SCAN at one other k-point lined up the sheet and the film's middle by the potentials at their atoms. The insulator's edges are medians over 6 cells of the glass alone, which PET-MAD quenched and r²SCAN relaxed. They are from PBE0 with 1/ε∞ of exact exchange, in one snapshot of PET-MAD's zero-point and 300 K vibrations. The sheet is cut from the 2H crystal, as r²SCAN+rVV10 relaxes that. Its edges are the free sheet's in HSE06, each moved as spin–orbit coupling moves r²SCAN's. The code is our DFT code, but for the crystal, the spin–orbit shifts and the glass's ε∞, which are VASP's.", "check_against_measurements": {"summary": "This method failed its check, against 20 barriers for holes by photoemission on MoS₂ and WS₂ of one or more layers. A change of insulator was 1.31 eV off (root mean square), where 0.5 was allowed and predicting no change gives 1.28. The values were 1.0 eV off, and the worst, one each of TiO₂ and ZnO, 2.5 eV. Three changes of channel on silica were 0.95 eV off, against 0.57. Six conduction edges by internal photoemission were from 0.4 eV too low to 1.4 eV too high. These figures are from before hydrogen was tethered to the anions in the melt. The channel's gap, which the barrier for electrons subtracts, is unchecked, as are the density, the permittivity and the bonds.", "properties": {}}, "caveats": ["The barriers rest on the dipoles of the film's faces, which the potential and the assumed amount of hydrogen set, and the standard errors leave that out. The potential feels no long-range field, and nothing keeps a film unpolarised. So a stack's barriers are for the film's middle, between faces whose own can differ by 2 eV. An insulator that is grown on a sheet may meet it quite differently, and its screening of the sheet's gap isn't included.", "A stack has a gap if r²SCAN gives it over 0.3 eV at its one k-point. The others are averaged in, and the mean is unsound if they are the majority.", "By our own rule, a cell is partly crystallised if its cations' strongest Bragg peak is over half a perfect crystal's. Glassy ones have 0.15 to 0.4 of it, and some lie between.", "The hybrid's gaps of these glasses can miss those of real films by about 2 eV either way. Silica's is 9.9 eV against a measured 8.9 (Afanas'ev and Stesmans, 2000).", "The quick quench leaves defects in some films, such as molecules of water, or silicon with under four anions."], "against_photoemission": "This very pair wasn't compared. In the check's Al₂O₃ on monolayer MoS₂, the insulator's conduction edge over the channel's valence edge is 0.31 eV above one group's measured value, and the barrier for holes is 0.61 eV below one group's measured value. In the check's Al₂O₃ on multilayer MoS₂, the barrier for holes is within 0.1 eV of the median of 2 series of measurements (whose values span 0.0 eV). Nitrogen moves the valence edge, and this design may miss by another amount.", "this_stack": {"electron_barrier_ev": 2.69, "hole_barrier_ev": 1.702, "r2scan_gap_at_one_k_point_ev": 0.937}, "mean_of_all_stacks": {"electron_barrier_ev": 2.194, "hole_barrier_ev": 2.197, "percent_with_a_gap": 100.0}, "partly_crystallised": false, "strongest_bragg_peak_of_the_cations": 0.173, "closest_pair_across_without_hydrogen": {"atoms": "S–O", "angstrom": 2.83}, "hydrogens_on_no_anion": 0, "oxygens_with_two_or_more_hydrogens": 0, "quench_ps": 13.8, "structure_from_learned_potential": {"lattice_angstrom": [[11.0, 0.0, 0.0], [-5.5, 9.526, 0.0], [0.0, 0.0, 26.951]], "sites_fractional": [["Mo", 0.1713, 0.6886, 0.0657], ["S", 0.839, 0.3556, 0.0086], ["S", 0.8406, 0.3577, 0.1242], ["Mo", 0.3366, 0.0201, 0.0654], ["S", 0.0052, 0.6891, 0.0081], ["S", 0.0055, 0.6891, 0.1236], ["Mo", 0.1715, 0.1883, 0.0659], ["S", 0.8381, 0.8561, 0.0086], ["S", 0.8382, 0.8543, 0.1239], ["Mo", 0.3381, 0.5223, 0.0656], ["S", 0.0041, 0.1881, 0.0086], ["S", 0.0061, 0.1897, 0.1241], ["Mo", 0.5044, 0.8556, 0.0664], ["S", 0.1713, 0.5217, 0.0082], ["S", 0.1725, 0.5233, 0.1233], ["Mo", 0.5048, 0.3564, 0.0655], ["S", 0.1703, 0.0212, 0.008], ["S", 0.1706, 0.021, 0.1233], ["Mo", 0.6714, 0.6886, 0.066], ["S", 0.3375, 0.3552, 0.008], ["S", 0.3383, 0.3566, 0.1231], ["Mo", 0.8383, 0.0222, 0.0668], ["S", 0.5055, 0.6898, 0.0081], ["S", 0.5043, 0.6882, 0.1236], ["Mo", 0.6741, 0.1906, 0.0669], ["S", 0.3385, 0.8547, 0.0079], ["S", 0.3368, 0.855, 0.1236], ["Mo", 0.8392, 0.5227, 0.0661], ["S", 0.506, 0.1887, 0.0085], ["S", 0.5051, 0.1886, 0.1219], ["Mo", 0.0046, 0.8545, 0.0659], ["S", 0.672, 0.5227, 0.0081], ["S", 0.6714, 0.5218, 0.1236], ["Mo", 0.0056, 0.356, 0.0662], ["S", 0.6722, 0.0256, 0.0106], ["S", 0.6713, 0.0222, 0.1247], ["N", 0.4725, 0.2974, 0.6446], ["O", 0.366, 0.4881, 0.3331], ["Al", 0.0062, 0.8168, 0.2975], ["Al", 0.2723, 0.0912, 0.2727], ["O", 0.2652, 0.3114, 0.5969], ["Al", 0.8216, 0.7797, 0.697], ["O", 0.4571, 0.7436, 0.8598], ["Al", 0.8208, 0.5593, 0.3796], ["O", 0.9992, 0.2726, 0.3013], ["O", 0.0444, 0.5899, 0.7479], ["O", 0.7415, 0.963, 0.8312], ["Al", 0.1031, 0.0465, 0.4963], ["N", 0.6852, 0.0988, 0.3252], ["Al", 0.8524, 0.5313, 0.7457], ["O", 0.7488, 0.8873, 0.3929], ["Al", 0.7054, 0.5215, 0.8558], ["O", 0.9983, 0.9248, 0.5416], ["Al", 0.3851, 0.581, 0.8263], ["O", 0.1856, 0.1941, 0.6907], ["Al", 0.0397, 0.1337, 0.3218], ["Al", 0.6909, 0.8982, 0.5289], ["O", 0.1509, 0.5519, 0.5111], ["Al", 0.4243, 0.3286, 0.8125], ["O", 0.9844, 0.119, 0.7494], ["Al", 0.5019, 0.3244, 0.2592], ["O", 0.6361, 0.8682, 0.5981], ["O", 0.1952, 0.999, 0.6228], ["N", 0.2907, 0.123, 0.4923], ["O", 0.5681, 0.3494, 0.8458], ["O", 0.9447, 0.3388, 0.7779], ["O", 0.6771, 0.3585, 0.267], ["Al", 0.6234, 0.2276, 0.3227], ["O", 0.5596, 0.5073, 0.2578], ["O", 0.3974, 0.325, 0.4135], ["Al", 0.2623, 0.8738, 0.6138], ["O", 0.2726, 0.1647, 0.7914], ["O", 0.3768, 0.1965, 0.2178], ["O", 0.5239, 0.5872, 0.5839], ["Al", 0.4288, 0.4379, 0.6195], ["O", 0.356, 0.4197, 0.8417], ["O", 0.1275, 0.7338, 0.6498], ["Al", 0.7052, 0.3114, 0.4219], ["N", 0.7873, 0.2992, 0.4775], ["O", 0.6493, 0.6976, 0.6808], ["Al", 0.8154, 0.1803, 0.5122], ["O", 0.8307, 0.0352, 0.4855], ["Al", 0.5486, 0.2996, 0.7087], ["Al", 0.8901, 0.0247, 0.4251], ["Al", 0.3094, 0.0263, 0.7715], ["O", 0.1975, 0.1899, 0.3549], ["O", 0.9391, 0.1546, 0.3787], ["N", 0.9469, 0.7529, 0.3659], ["O", 0.177, 0.9158, 0.2789], ["Al", 0.8167, 0.001, 0.7726], ["O", 0.2395, 0.606, 0.8125], ["O", 0.398, 0.5412, 0.6643], ["O", 0.6209, 0.7714, 0.3174], ["Al", 0.8585, 0.2936, 0.6189], ["Al", 0.8582, 0.2392, 0.3453], ["O", 0.8436, 0.5499, 0.8918], ["O", 0.7594, 0.5723, 0.7915], ["Al", 0.304, 0.2947, 0.4729], ["O", 0.6643, 0.0443, 0.5407], ["Al", 0.4421, 0.7999, 0.45], ["O", 0.8942, 0.4613, 0.6249], ["O", 0.4837, 0.1425, 0.7467], ["O", 0.5022, 0.633, 0.7732], ["Al", 0.4258, 0.0016, 0.4107], ["O", 0.6938, 0.587, 0.3383], ["Al", 0.0891, 0.8695, 0.4102], ["O", 0.7247, 0.7399, 0.5198], ["Al", 0.5672, 0.0667, 0.7831], ["Al", 0.6342, 0.9248, 0.35], ["Al", 0.0939, 0.2508, 0.5678], ["Al", 0.1103, 0.6851, 0.5079], ["Al", 0.1702, 0.2214, 0.7541], ["O", 0.6467, 0.3949, 0.5494], ["N", 0.4337, 0.2012, 0.3113], ["Al", 0.7766, 0.4473, 0.5031], ["Al", 0.6378, 0.8178, 0.8749], ["O", 0.0207, 0.9777, 0.4375], ["Al", 0.2831, 0.3691, 0.3791], ["Al", 0.2712, 0.1785, 0.6369], ["O", 0.5354, 0.1812, 0.3988], ["Al", 0.7928, 0.7951, 0.3479], ["O", 0.4527, 0.0809, 0.5691], ["O", 0.1905, 0.3581, 0.4325], ["O", 0.7961, 0.8354, 0.7584], ["Al", 0.5657, 0.0045, 0.5968], ["O", 0.904, 0.2397, 0.8894], ["O", 0.2268, 0.41, 0.7511], ["O", 0.4135, 0.9394, 0.4716], ["O", 0.9374, 0.2654, 0.5656], ["Al", 0.8315, 0.2548, 0.7291], ["O", 0.6785, 0.9449, 0.9188], ["Al", 0.319, 0.7803, 0.8405], ["Al", 0.0096, 0.9392, 0.6094], ["O", 0.0252, 0.1124, 0.6105], ["O", 0.2692, 0.9928, 0.3891], ["Al", 0.5304, 0.5875, 0.3123], ["Al", 0.1108, 0.4823, 0.7717], ["Al", 0.2408, 0.5078, 0.4689], ["Al", 0.7373, 0.5407, 0.2746], ["O", 0.3951, 0.9318, 0.8004], ["Al", 0.8763, 0.7421, 0.5395], ["O", 0.3235, 0.6423, 0.4282], ["Al", 0.9396, 0.6292, 0.6363], ["O", 0.6403, 0.1421, 0.8426], ["O", 0.7386, 0.4896, 0.4391], ["O", 0.7105, 0.0766, 0.7491], ["O", 0.4774, 0.3899, 0.7455], ["Al", 0.7509, 0.0882, 0.8789], ["O", 0.1192, 0.2131, 0.5087], ["Al", 0.3401, 0.0023, 0.5168], ["O", 0.2192, 0.8337, 0.5496], ["O", 0.9315, 0.9392, 0.6705], ["Al", 0.536, 0.6196, 0.5193], ["O", 0.4206, 0.8922, 0.6341], ["O", 0.3838, 0.4733, 0.4977], ["N", 0.8946, 0.6655, 0.6999], ["Al", 0.9961, 0.1219, 0.6765], ["Al", 0.0874, 0.746, 0.7128], ["Al", 0.5673, 0.2559, 0.5907], ["O", 0.9113, 0.2318, 0.6741], ["O", 0.1552, 0.1641, 0.2641], ["O", 0.921, 0.6148, 0.5228], ["O", 0.8993, 0.7452, 0.6048], ["Al", 0.3565, 0.1796, 0.3742], ["O", 0.5005, 0.8981, 0.3927], ["Al", 0.4103, 0.5048, 0.7261], ["N", 0.7965, 0.374, 0.3604], ["O", 0.2138, 0.8106, 0.8779], ["O", 0.7354, 0.353, 0.7241], ["O", 0.1156, 0.7807, 0.4567], ["O", 0.6725, 0.1885, 0.6213], ["Al", 0.5563, 0.7117, 0.6325], ["N", 0.924, 0.9379, 0.3052], ["O", 0.5297, 0.7726, 0.4994], ["O", 0.1723, 0.9047, 0.7401], ["Al", 0.6796, 0.6807, 0.7882], ["O", 0.6675, 0.6762, 0.8552], ["O", 0.8943, 0.6765, 0.2599], ["H", 0.4027, 0.169, 0.1871], ["H", 0.0261, 0.3239, 0.2708], ["H", 0.8772, 0.9398, 0.2727], ["H", 0.1211, 0.155, 0.2307], ["H", 0.129, 0.7406, 0.8936], ["H", 0.6223, 0.2191, 0.8519], ["H", 0.8373, 0.49, 0.9189], ["H", 0.9311, 0.3078, 0.8631]]}, "structure_after_r2scan": {"lattice_angstrom": [[11.0, 0.0, 0.0], [-5.5, 9.526, 0.0], [0.0, 0.0, 26.951]], "sites_fractional": [["Mo", 0.2023, 0.7649, 0.0622], ["S", 0.8696, 0.4311, 0.0047], ["S", 0.8695, 0.4321, 0.1205], ["Mo", 0.3696, 0.0978, 0.062], ["S", 0.0355, 0.7641, 0.0041], ["S", 0.0354, 0.7644, 0.1203], ["Mo", 0.2022, 0.2649, 0.0622], ["S", 0.8683, 0.9308, 0.0043], ["S", 0.8687, 0.931, 0.1203], ["Mo", 0.3684, 0.5972, 0.0631], ["S", 0.036, 0.2649, 0.0044], ["S", 0.0357, 0.2643, 0.1204], ["Mo", 0.5355, 0.9311, 0.0625], ["S", 0.2027, 0.5978, 0.0046], ["S", 0.2017, 0.5983, 0.1206], ["Mo", 0.5357, 0.4316, 0.0621], ["S", 0.2021, 0.0976, 0.0042], ["S", 0.2013, 0.0972, 0.1193], ["Mo", 0.7017, 0.7644, 0.0625], ["S", 0.3688, 0.4318, 0.0044], ["S", 0.369, 0.4303, 0.1206], ["Mo", 0.869, 0.098, 0.0623], ["S", 0.5333, 0.7624, 0.0052], ["S", 0.5356, 0.7647, 0.1207], ["Mo", 0.7031, 0.2652, 0.0626], ["S", 0.3696, 0.9311, 0.0041], ["S", 0.3688, 0.9315, 0.1203], ["Mo", 0.8692, 0.5983, 0.0623], ["S", 0.5365, 0.265, 0.0041], ["S", 0.5371, 0.2657, 0.1197], ["Mo", 0.0346, 0.93, 0.0621], ["S", 0.7021, 0.5983, 0.0042], ["S", 0.7023, 0.5978, 0.1203], ["Mo", 0.036, 0.4312, 0.0625], ["S", 0.702, 0.0992, 0.0051], ["S", 0.7026, 0.098, 0.1205], ["N", 0.4646, 0.2781, 0.6456], ["O", 0.3609, 0.4673, 0.3332], ["Al", 0.9997, 0.7986, 0.2979], ["Al", 0.2647, 0.0771, 0.2752], ["O", 0.2586, 0.2924, 0.5971], ["Al", 0.8133, 0.7625, 0.698], ["O", 0.4501, 0.7289, 0.8606], ["Al", 0.8149, 0.5398, 0.3802], ["O", 0.9954, 0.2559, 0.3033], ["O", 0.0368, 0.5727, 0.749], ["O", 0.7393, 0.9529, 0.8336], ["Al", 0.0977, 0.027, 0.4966], ["N", 0.6805, 0.0799, 0.3255], ["Al", 0.8446, 0.5146, 0.7468], ["O", 0.7415, 0.8656, 0.394], ["Al", 0.6989, 0.5086, 0.8566], ["O", 0.9923, 0.9055, 0.5422], ["Al", 0.3781, 0.5653, 0.8275], ["O", 0.1784, 0.1764, 0.6915], ["Al", 0.0316, 0.1139, 0.3226], ["Al", 0.6849, 0.879, 0.5301], ["O", 0.1447, 0.5326, 0.5111], ["Al", 0.4175, 0.3127, 0.814], ["O", 0.9774, 0.1002, 0.7506], ["Al", 0.4992, 0.3054, 0.2586], ["O", 0.6291, 0.8483, 0.5993], ["O", 0.1881, 0.979, 0.624], ["N", 0.2855, 0.1047, 0.4929], ["O", 0.5623, 0.3356, 0.8474], ["O", 0.9376, 0.3207, 0.7786], ["O", 0.6739, 0.3404, 0.2665], ["Al", 0.6202, 0.2097, 0.3219], ["O", 0.5557, 0.4885, 0.2574], ["O", 0.3906, 0.3049, 0.4137], ["Al", 0.2551, 0.854, 0.6144], ["O", 0.2653, 0.1483, 0.7929], ["O", 0.3735, 0.1729, 0.219], ["O", 0.5174, 0.5679, 0.5848], ["Al", 0.4213, 0.4183, 0.6201], ["O", 0.3508, 0.4051, 0.8432], ["O", 0.1197, 0.7153, 0.6509], ["Al", 0.6984, 0.2917, 0.4221], ["N", 0.7803, 0.2788, 0.4779], ["O", 0.6406, 0.6778, 0.6822], ["Al", 0.8087, 0.1602, 0.5127], ["O", 0.8228, 0.0137, 0.4863], ["Al", 0.54, 0.282, 0.7097], ["Al", 0.8828, 0.0033, 0.426], ["Al", 0.3016, 0.0097, 0.773], ["O", 0.1935, 0.1691, 0.3534], ["O", 0.9325, 0.1336, 0.3797], ["N", 0.9402, 0.7329, 0.366], ["O", 0.1702, 0.9009, 0.2795], ["Al", 0.8096, 0.9858, 0.7741], ["O", 0.2323, 0.5892, 0.8132], ["O", 0.3894, 0.5217, 0.6648], ["O", 0.6142, 0.7514, 0.3177], ["Al", 0.8512, 0.2736, 0.6197], ["Al", 0.8522, 0.22, 0.3465], ["O", 0.8405, 0.5405, 0.8916], ["O", 0.7512, 0.5572, 0.7923], ["Al", 0.2975, 0.2751, 0.473], ["O", 0.6586, 0.0255, 0.5421], ["Al", 0.4374, 0.7809, 0.4509], ["O", 0.8886, 0.4414, 0.6284], ["O", 0.4753, 0.1254, 0.7479], ["O", 0.4932, 0.6159, 0.774], ["Al", 0.4197, 0.9813, 0.4118], ["O", 0.6871, 0.5663, 0.3385], ["Al", 0.0827, 0.8499, 0.4103], ["O", 0.7181, 0.719, 0.5205], ["Al", 0.5597, 0.0517, 0.7848], ["Al", 0.6285, 0.9056, 0.3505], ["Al", 0.0875, 0.2314, 0.568], ["Al", 0.1035, 0.6656, 0.5085], ["Al", 0.1627, 0.2036, 0.7549], ["O", 0.6413, 0.3743, 0.5509], ["N", 0.4316, 0.1843, 0.3114], ["Al", 0.7691, 0.4265, 0.5036], ["Al", 0.6312, 0.8056, 0.8763], ["O", 0.015, 0.9587, 0.4378], ["Al", 0.2765, 0.3476, 0.3788], ["Al", 0.2623, 0.1588, 0.6375], ["O", 0.527, 0.1613, 0.4004], ["Al", 0.7854, 0.7743, 0.3486], ["O", 0.4456, 0.0602, 0.5703], ["O", 0.1846, 0.3389, 0.4323], ["O", 0.7862, 0.8198, 0.7594], ["Al", 0.5589, 0.9834, 0.5979], ["O", 0.892, 0.2281, 0.8958], ["O", 0.2191, 0.3925, 0.7519], ["O", 0.4054, 0.9176, 0.4727], ["O", 0.9308, 0.2459, 0.5665], ["Al", 0.8239, 0.2377, 0.7297], ["O", 0.6691, 0.9323, 0.9207], ["Al", 0.3101, 0.7628, 0.8415], ["Al", 0.0026, 0.9198, 0.61], ["O", 0.0214, 0.0942, 0.6113], ["O", 0.2636, 0.9723, 0.3894], ["Al", 0.5251, 0.5675, 0.3121], ["Al", 0.1033, 0.4648, 0.7723], ["Al", 0.235, 0.4886, 0.4688], ["Al", 0.7327, 0.5218, 0.2751], ["O", 0.3879, 0.9175, 0.8029], ["Al", 0.8706, 0.7225, 0.5399], ["O", 0.3193, 0.6238, 0.4285], ["Al", 0.932, 0.6099, 0.6374], ["O", 0.634, 0.1296, 0.8439], ["O", 0.7328, 0.4708, 0.4398], ["O", 0.7025, 0.0602, 0.7508], ["O", 0.4691, 0.3725, 0.7467], ["Al", 0.7429, 0.0763, 0.881], ["O", 0.1122, 0.1933, 0.5088], ["Al", 0.334, 0.9833, 0.5175], ["O", 0.2121, 0.8141, 0.5502], ["O", 0.9232, 0.9206, 0.6709], ["Al", 0.5298, 0.6001, 0.5201], ["O", 0.4128, 0.8696, 0.6346], ["O", 0.3775, 0.4541, 0.498], ["N", 0.8871, 0.6488, 0.7009], ["Al", 0.9888, 0.1032, 0.677], ["Al", 0.0797, 0.7289, 0.7137], ["Al", 0.5596, 0.2352, 0.592], ["O", 0.9027, 0.2111, 0.675], ["O", 0.1434, 0.1441, 0.263], ["O", 0.9143, 0.5936, 0.524], ["O", 0.8926, 0.7259, 0.6055], ["Al", 0.355, 0.1604, 0.375], ["O", 0.497, 0.8801, 0.3941], ["Al", 0.403, 0.4875, 0.7268], ["N", 0.7895, 0.3546, 0.3607], ["O", 0.2006, 0.7873, 0.879], ["O", 0.7272, 0.336, 0.7255], ["O", 0.1056, 0.7607, 0.4576], ["O", 0.665, 0.1681, 0.6228], ["Al", 0.5474, 0.6914, 0.6335], ["N", 0.9159, 0.9184, 0.3059], ["O", 0.523, 0.7531, 0.501], ["O", 0.1657, 0.887, 0.7415], ["Al", 0.6706, 0.6648, 0.789], ["O", 0.66, 0.6629, 0.8562], ["O", 0.8883, 0.6592, 0.2598], ["H", 0.3316, 0.1771, 0.188], ["H", 0.0249, 0.3086, 0.273], ["H", 0.8671, 0.9189, 0.2737], ["H", 0.0961, 0.1149, 0.2315], ["H", 0.1096, 0.7169, 0.8903], ["H", 0.6165, 0.2073, 0.8529], ["H", 0.8383, 0.4861, 0.9199], ["H", 0.9241, 0.3029, 0.872]]}, "definitions": "The barrier for holes is the channel's valence edge less the insulator's, and that for electrons is the insulator's conduction edge less the channel's. By our own rule, the glass's valence edge passes over one filled level for every 20 anions, which in oxides usually puts it 0.2 to 0.7 eV under the highest, and with nitrogen can put it further. Its conduction edge passes over up to as many empty levels that are spread over fewer than ten atoms.", "run_times": ["r²SCAN and HSE06 on the channel in our DFT code, 2 runs (3 to 12 atoms): 8 to 30 s each on 16 vCPUs (AMD EPYC, Intel Xeon).", "melt, quench and vibrations of the glass with PET-MAD, 6 runs (124 atoms): 1,336 to 3,092 s each on 4 vCPUs (AMD EPYC, Intel Xeon).", "r²SCAN relaxation of the glass in our DFT code, 6 runs (124 atoms): 96 to 401 s each on 16 vCPUs (AMD EPYC, Intel Xeon).", "levels of the glass in our DFT code, once with HSE06 and twice with dielectric-dependent PBE0, 6 runs (124 atoms): 102 to 258 s each on 16 vCPUs (AMD EPYC, Intel Xeon).", "melt and quench of the film with PET-MAD, 16 runs (150 atoms): 2,369 to 3,642 s each on 4 vCPUs (AMD EPYC).", "relaxation of the sheet on the film with PET-MAD and D3, 16 runs (186 atoms): 298 to 950 s each on 4 vCPUs (AMD EPYC, Intel Xeon).", "r²SCAN+rVV10 relaxation of the stack in our DFT code, 16 runs (186 atoms): 62 to 289 s each on 16 vCPUs (AMD EPYC, Intel Xeon)."]}